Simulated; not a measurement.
{"formula": "BeGeP2", "space_group": "I-42d", "property": "point defect", "of": {"defect": "Li on Be's site"}, "method": {"name": "DD-RSH-CAM supercell at one k-point, with the atoms held where r²SCAN left them after a search in PBEsol, and corrected for its size", "program": "VASP 6.6.1, with our DFT code for the band gap and the permittivities, and pydefect 0.10.1 for the correction", "known_error": "Four deep acceptors' levels were 0.4 to 1.2 eV deeper than measured."}, "notes": ["Charges from +1 to −1 were calculated, in a supercell of 48 atoms whose images lie 9.7 Å apart. There, at one mean-value k-point, away from Γ, VASP relaxed six defect structures with PBEsol, and then, with r²SCAN, the best at each charge that the defect held. A relaxation stops, often at its first step in the second functional, once it is predicted to gain under 4 meV more in the first or 8 meV in the second, and that gain is counted. One that runs out of steps may have up to 50 meV left. The size correction (after Kumagai and Oba) uses a static permittivity of 10.6 to 10.9 by axis.", "The remaining notes are on the crystal's structure and ground state.", "The gap in r²SCAN is typically 20 to 30% too narrow, by our tests."], "caution": "Some of these results are doubtful; see the notes after them.", "values": {"stable_charges": null, "transition_levels": null}, "structure": {"cell": {"a": 5.185, "c": 10.399}, "sites": [["Be", "4a", 0, 0, 0], ["Ge", "4b", 0, 0, 0.5], ["P", "8d", 0.2245, 0.25, 0.125]], "relaxed_in": "r²SCAN", "starting_structure": "a calculated one from the Materials Project"}, "ground_state": {"method": "r²SCAN", "program": "our DFT code", "energy_above_hull_meV_per_atom": 0, "magnetic_order": "none"}, "notes_on_the_results": {"notes": ["VASP then ran DD-RSH-CAM on two of the defect's structures and on the perfect cell, with the atoms held. Those are the states that were stable in r²SCAN or might become so, and the hybrid hasn't tested any other charge. The valence-band top is the perfect cell's highest level, moved by r²SCAN's step from its k-point to the true top, and the gap of 1.7 eV is DD-RSH-CAM's by our DFT code. DD-RSH-CAM's share of exact exchange falls from 100% at short range to 10% at long range, which is the inverse of the crystal's electronic permittivity, and is half way between at 0.4 Å.", "Its levels in DD-RSH-CAM aren't settled, since at a charge of 0 a carrier has a wide orbital, which in so small a cell gains up to 0.2 eV too much by exchange with itself.", "Counting from the valence-band top, the study from r²SCAN's energies, in HSE06's gap of 1.6 eV, has (0/−1) shallow, about 0.055 eV from the valence-band top by a hydrogen-like model.", "These further numbers aren't settled. By DD-RSH-CAM's own states, at 0 and −1, (0/−1) lies 0.17 eV above the valence-band top. The energy of so spread a hole depends on the cell. At its one k-point, the perfect crystal's highest filled level lies 0.57 eV below the valence-band top, and the hole gains up to 0.21 eV by exchange with itself."]}, "run_times": {"this_property": ["Our DFT code, r²SCAN DFPT permittivity and Born charges with their ground state (8 atoms, 147 k-points, further k-points of its own for the field's response): 22 s on 4 vCPUs (Intel Xeon 6975P-C).", "Our DFT code, RPA@r²SCAN dielectric matrix at one q-point with its ground state (8 atoms, 9 k-points, 1,255 empty bands, 150 eV screening cutoff): 27 s on 16 vCPUs (AMD EPYC).", "Our DFT code, DD-RSH-CAM single point (8 atoms, 147 k-points): 8.5 min on 16 vCPUs (AMD EPYC).", "Our DFT code, DD-RSH-CAM's screened stand-in single point with band energies (8 atoms, 147 k-points, bands at 1 k-point): 8.3 min on 16 vCPUs (AMD EPYC).", "Our DFT code, r²SCAN single point (8 atoms, 75 k-points): 6 s on 4 vCPUs (AMD EPYC).", "Our DFT code, HSE06 single point with band energies (8 atoms, 147 k-points, bands at 1 k-point): 7.2 min on 16 vCPUs (AMD EPYC).", "Our DFT code, r²SCAN single point with band energies (8 atoms, 147 k-points, bands at 4 k-points): 7 s on 4 vCPUs (AMD EPYC).", "Our DFT code, r²SCAN DFPT Γ-point phonons, permittivity and Born charges with their ground state (8 atoms, 147 k-points, further k-points of its own for the field's response): 70 s on 4 vCPUs (Intel Xeon Platinum 8488C).", "pydefect, finite-size charge corrections, 7 runs: 2 to 4 s each on 4 vCPUs (AMD EPYC), summing to 18 s.", "Its runs, timed or not, include those on the perfect crystal, and the semilocal search for the defect's structures."]}}